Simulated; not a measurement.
{"formula": "LaTcNiSi2", "space_group": "I-4m2", "property": "Bader charges", "method": {"name": "r²SCAN, with Bader's analysis of the density", "program": "our DFT code", "known_error": "In our tests on over 100 crystals, our DFT code's and VASP's mean charges of an element differed by 0.01 e in the median, and by about 0.3 e at most, in perchlorates, where our DFT code's match a calculation with all the electrons."}, "notes": ["A Bader charge is not an oxidation state: in a salt it's usually smaller, and in an alloy it also counts how the atoms share the space.", "Our own script averages the atoms' charges, and gives any maximum of the density on a bond between two like atoms of a non-metal or metalloid to those atoms.", "Electrons between the atoms, as in an electride, count as an atom's unless the density has a maximum there."], "values": {"mean_charges_e": {"La": 1.53, "Tc": -0.77, "Ni": -0.42, "Si": -0.17}, "mean_basin_volumes_Å3": {"La": 20.5, "Tc": 19.2, "Ni": 14.2, "Si": 16.4}}, "structure": {"cell": {"a": 4.111, "c": 10.273}, "sites": [["La", "2a", 0, 0, 0], ["Tc", "2c", 0, 0.5, 0.25], ["Ni", "2d", 0, 0.5, 0.75], ["Si", "4e", 0, 0, 0.3653]], "relaxed_in": "r²SCAN", "starting_structure": "a calculated one from the Open Quantum Materials Database"}, "ground_state": {"method": "r²SCAN", "program": "our DFT code", "energy_above_hull_meV_per_atom": 0, "magnetic_order": "none"}, "run_times": {"this_property": ["Our DFT code, r²SCAN single point with Bader charges (5 atoms, 972 k-points): 21 s on 4 vCPUs (Intel Xeon)."]}}